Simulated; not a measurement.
{"formula": "MnPd6Zn", "space_group": "P4/mmm", "property": "relaxed structure and formation energy", "method": {"name": "r²SCAN", "program": "dft", "known_error": "On magnetic metals in our tests, it missed measured formation enthalpies by 0.08 eV per atom and volumes by 2% on average. Its competing phases and elements may have used any of our builds. Put on one zero, their energies agreed within 0.13 meV per atom in nine of ten, but about one magnetic run in fifty ended in another state."}, "notes": ["A learned potential took the relaxation's first steps, and DFT finished it. No distortion of lower symmetry was looked for, except any that an order of spins or orbitals brings, so the crystal may be unstable against one.", "The hull is built from a list of measured and predicted phases of these elements, in the same method. Most of those were relaxed by a learned potential and then loosely by DFT, which in a few left the potential's cell as it was.", "In our tests the cohesive energies of 22 transition metals missed by 0.4 eV per atom on average, and a compound carries its elements' errors in proportion.", "The states at the Fermi level are averaged over about 0.1 eV.", "A label such as Pd1 counts that element's sites, in the structure's order.", "The formation energy is relative to antiferromagnetic δ-Mn (lower in r²SCAN than its usual form), fcc Pd (ferromagnetic in r²SCAN, unlike the real metal; the moments lower that metal by about 10 meV per Pd atom) and hcp Zn.", "Our list of phases has no other structure of this formula, so none was compared.", "r²SCAN can give a metal moments that are too large, or that the real one lacks, and can choose the wrong order."], "values": {"formation_energy_eV_per_atom": -0.345, "energy_above_hull_meV_per_atom": 24, "cohesive_energy_eV_per_atom": 4.01, "band_gap_eV": 0.0, "states_at_fermi_level_per_eV_per_atom": 0.88, "unenhanced_sommerfeld_coefficient_mJ_per_K2_per_mol_of_atoms": 2.06, "density_g_per_cm3": 10.74, "volume_Å3_per_atom": 14.66, "magnetic_order": "antiferromagnetic", "kind_of_order_is_decided_in_this_method": true, "net_moment_μB_per_formula_unit": 0.0, "dimensions_of_bonding": 3, "is_polar": false, "nearest_neighbours_Å": {"Pd–Pd": 2.74, "Pd–Zn": 2.74, "Mn–Pd": 2.75}, "neighbours": {"Mn": "12 Pd at 2.75 Å [cuboctahedron]", "Pd1": "4 Mn at 2.75 Å and 8 Pd at 2.75 Å [cuboctahedron]", "Pd2": "8 Pd at 2.74 Å and 4 Zn at 2.75 Å [cuboctahedron]", "Pd3": "8 Pd (2 at 2.74 and 6 at 2.75 Å), 2 Zn at 2.74 Å and 2 Mn at 2.75 Å [cuboctahedron]", "Zn": "12 Pd (8 at 2.74 and 4 at 2.75 Å) [cuboctahedron]"}, "shortest_distances_of_other_pairs_Å": {"Mn–Zn": 3.87, "Mn–Mn": 3.89, "Zn–Zn": 3.89}, "lowest_mixture_of_other_formulas": [{"formula": "Mn3Pd11", "space_group": "Cmmm", "share_of_atoms": 0.438, "formation_energy_eV_per_atom": -0.321, "structure_is_from": "our own calculations"}, {"formula": "Pd2Zn", "space_group": "Pnma", "share_of_atoms": 0.375, "formation_energy_eV_per_atom": -0.48, "structure_is_from": "the Materials Project"}, {"formula": "MnPd5", "space_group": "Cmmm", "share_of_atoms": 0.188, "formation_energy_eV_per_atom": -0.261, "structure_is_by_analogy": true}], "energy_above_that_mixture_meV_per_atom": 24}, "structure": {"cell": {"a": 3.891, "c": 7.749}, "sites": [["Mn", "1a", 0, 0, 0], ["Pd", "1c", 0.5, 0.5, 0], ["Pd", "1d", 0.5, 0.5, 0.5], ["Pd", "4i", 0, 0.5, 0.2516], ["Zn", "1b", 0, 0, 0.5]], "relaxed_in": "r²SCAN", "before_relaxation": {"source": "a calculated one from the Alexandria database", "space_group": "P4/mmm", "cell": {"a": 3.913, "c": 7.838}, "sites": [["Mn", "1a", 0, 0, 0], ["Pd", "1c", 0.5, 0.5, 0], ["Pd", "1d", 0.5, 0.5, 0.5], ["Pd", "4i", 0, 0.5, 0.2494], ["Zn", "1b", 0, 0, 0.5]]}}, "run_times": {"relaxation_and_ground_state": ["The learned potential PET-OMat, first guess at the structure, which DFT may not use (8 atoms): 8 s on 4 vCPUs (AMD EPYC).", "r²SCAN single point, 9 runs (spin-polarised): from 9 s (8 atoms, 64 k-points) to 30 s (16 atoms, 192 k-points, light settings) on 4 vCPUs (AMD EPYC), summing to 2.9 min.", "r²SCAN single point, 3 runs (16 atoms, spin-polarised): from 9 s (250 k-points, light settings) to 22 s (392 k-points) on 16 vCPUs (AMD EPYC), summing to 42 s.", "r²SCAN relaxation, 3 runs (spin-polarised): from 8 s (8 atoms, 300 k-points, 5 steps) to 30 s (16 atoms, 392 k-points, 6 steps) on 16 vCPUs (AMD EPYC), summing to 51 s.", "r²SCAN single point with band energies (16 atoms, 392 k-points, bands at 111 k-points, spin-polarised): 37 s on 16 vCPUs (AMD EPYC).", "Together these used 47 vCPU-minutes."]}}